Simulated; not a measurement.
{"formula": "Ti8Bi2Sb", "space_group": "C2/m", "property": "relaxed structure and formation energy", "method": {"name": "r²SCAN", "program": "dft", "known_error": "On compounds other than oxides and halides in our tests, it missed measured formation enthalpies by 0.06 eV per atom and volumes by 1.6% on average. Its competing phases and elements may have used any of our builds. Put on one zero, their energies agreed within 0.13 meV per atom in nine of ten, but about one magnetic run in fifty ended in another state."}, "notes": ["DFT took every step of the relaxation. No distortion of lower symmetry was looked for, except any that an order of spins or orbitals brings, so the crystal may be unstable against one.", "The values with spin–orbit coupling rest on a further run, with no atom moved and the spins started along c. All the others leave it out. In our tests on four compounds of Pb, formation energies lay 0.12 eV per atom below measured enthalpies on average without the coupling, and 0.03 below with it.", "The hull is built from a list of measured and predicted phases of these elements, in the same method. Most of those were relaxed by a learned potential and then loosely by DFT, which in a few left the potential's cell as it was.", "In our tests the cohesive energies of 22 transition metals missed by 0.4 eV per atom on average, and a compound carries its elements' errors in proportion.", "Without spin–orbit coupling, which lowers free atoms of Tl, Pb, Bi and Po, the cohesive energy is too high.", "The states at the Fermi level are averaged over about 0.1 eV.", "A label such as Ti1 counts that element's sites, in the structure's order.", "Our list of phases has no other structure of this formula, so none was compared.", "r²SCAN can give a metal moments that are too large, or that the real one lacks, and can choose the wrong order."], "caution": "Some of these results are doubtful; see the notes after them.", "structure": {"cell": {"a": 14.135, "b": 4.638, "c": 7.148, "beta": 117.87}, "sites": [["Ti", "4i", 0.0844, 0, 0.4414], ["Ti", "4i", 0.1749, 0, 0.8956], ["Ti", "4i", 0.3557, 0, 0.8124], ["Ti", "4i", 0.4682, 0, 0.2523], ["Bi", "4i", 0.294, 0, 0.3537], ["Sb", "2a", 0, 0, 0]], "relaxed_in": "r²SCAN", "before_relaxation": {"source": "a calculated one from the Alexandria database", "space_group": "C2/m", "cell": {"a": 14.153, "b": 4.601, "c": 7.103, "beta": 116.77}, "sites": [["Ti", "4i", 0.0821, 0, 0.4402], ["Ti", "4i", 0.1726, 0, 0.8942], ["Ti", "4i", 0.3513, 0, 0.8057], ["Ti", "4i", 0.468, 0, 0.2444], ["Bi", "4i", 0.2948, 0, 0.3523], ["Sb", "2a", 0, 0, 0]]}}, "values": {"formation_energy_eV_per_atom": -0.24, "energy_above_hull_meV_per_atom": 57, "cohesive_energy_eV_per_atom": 4.29, "band_gap_eV": 0.0, "states_at_fermi_level_per_eV_per_atom": 0.44, "unenhanced_sommerfeld_coefficient_mJ_per_K2_per_mol_of_atoms": 1.04, "density_g_per_cm3": 7.4, "volume_Å3_per_atom": 18.83, "magnetic_order": "antiferromagnetic", "kind_of_order_is_decided_in_this_method": true, "net_moment_μB_per_formula_unit": 0.0, "formation_energy_with_spin_orbit_eV_per_atom": -0.219, "band_gap_with_spin_orbit_eV": 0.0, "states_at_fermi_level_with_spin_orbit_per_eV_per_atom": 0.44, "dimensions_of_bonding": 3, "is_polar": false, "nearest_neighbours_Å": {"Ti–Ti": 2.74, "Ti–Sb": 2.8, "Ti–Bi": 2.85}, "neighbours": {"Ti1": "10 Ti (4 at 2.80 to 2.88 and 6 at 3.29 to 3.50 Å), 1 Sb at 2.80 Å and 3 Bi (2 at 2.85 and 1 at 3.30 Å)", "Ti2": "9 Ti at 2.88 to 3.31 Å, 1 Sb at 2.90 Å and 3 Bi (1 at 2.90 and 2 at 3.08 Å)", "Ti3": "8 Ti (3 at 2.74 to 2.88 and 5 at 3.28 to 3.50 Å), 2 Sb at 2.96 Å and 3 Bi (1 at 2.97 and 2 at 2.99 Å)", "Ti4": "9 Ti at 2.74 to 3.50 Å, 2 Bi at 2.87 and 3.22 Å and 2 Sb at 3.10 Å", "Bi": "11 Ti at 2.85 to 3.30 Å", "Sb": "12 Ti at 2.80 to 3.10 Å [distorted cuboctahedron]"}, "shortest_distances_of_other_pairs_Å": {"Bi–Bi": 3.71, "Bi–Sb": 3.72}, "lowest_mixture_of_other_formulas": [{"formula": "Ti3Bi", "space_group": "C2/m", "share_of_atoms": 0.364, "formation_energy_eV_per_atom": -0.189, "structure_is_from": "our own calculations"}, {"formula": "Ti3Sb", "space_group": "Pm-3n", "share_of_atoms": 0.364, "formation_energy_eV_per_atom": -0.444, "structure_is_from": "the Materials Project"}, {"formula": "Ti2Bi", "space_group": "I4/mmm", "share_of_atoms": 0.273, "formation_energy_eV_per_atom": -0.248, "structure_is_from": "the Materials Project"}], "energy_above_that_mixture_meV_per_atom": 57}, "notes_on_the_results": {"notes": ["Started from a learned potential's guess instead, DFT relaxes the crystal into another form, which isn't clearly lower.", "The formation energy is relative to ω-Ti (lower in r²SCAN than its usual form), rhombohedral Bi and rhombohedral Sb."]}, "run_times": {"relaxation_and_ground_state": ["The learned potential PET-MAD, first guess at the structure, which DFT may not use (11 atoms): 19 s on 4 vCPUs (AMD EPYC).", "r²SCAN single point, 2 runs (11 atoms, 48 k-points, spin-polarised): 40 to 95 s each on 4 vCPUs (AMD EPYC).", "r²SCAN single point, 3 runs (11 atoms, 240 k-points, spin-polarised, light settings): 2.8 to 3.4 min each on 16 vCPUs (AMD EPYC), summing to 9.1 min.", "r²SCAN relaxation, 8 runs: from 11 s (11 atoms, 200 k-points, 5 steps) to 78 s (22 atoms, 96 k-points, spin-polarised, 6 steps) on 16 vCPUs (AMD EPYC), summing to 5.8 min.", "r²SCAN single point, 4 runs (11 atoms): from 15 s (48 k-points, spin-polarised) to 25 s (240 k-points, light settings) on 4 vCPUs (AMD EPYC), summing to 71 s.", "r²SCAN single point, 57 runs: from 13 s (11 atoms, 240 k-points, spin-polarised, light settings) to 86 s (22 atoms, 240 k-points, spin-polarised) on 16 vCPUs (AMD EPYC), summing to 33 min.", "r²SCAN single point with band energies (22 atoms, 210 k-points, bands at 178 k-points, spin-polarised): 1.7 min on 16 vCPUs (AMD EPYC).", "r²SCAN single point with density of states (22 atoms, 48 k-points, 384-point k-mesh for the density of states, spin-polarised): 40 s on 16 vCPUs (AMD EPYC).", "r²SCAN+SOC single point with density of states (22 atoms, 48 k-points, 384-point k-mesh for the density of states): 3.5 min on 16 vCPUs (AMD EPYC).", "Together these used 15 vCPU-hours."]}}